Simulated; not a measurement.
{"formula": "NbV2Co9", "space_group": "P4/mmm", "property": "electric field gradients and quadrupole couplings", "method": {"name": "r²SCAN", "program": "dft", "known_error": "In our tests on 74 crystals, none a known magnet or with a U, 83 quadrupole couplings lay typically 10% from the measured ones, but small ones can be far off, and in four salts with nearly degenerate d orbitals Fe's Mössbauer splittings were mostly 1.6 to 3 times too large."}, "notes": ["The gradients are for atoms at rest. Vzz is the tensor's principal value of largest size. A coupling is the size of eQVzz/h, for the isotope's tabulated quadrupole moment Q (Stone, IAEA, INDC(NDS)-0833, 2021). A site's number counts its element's sites in the structure's order.", "The gradients are those of the magnetic state, whose order, uneven filling of the orbitals or slight distortion can give a site a gradient or an asymmetry that the structure's symmetry forbids. Where it makes a site's atoms differ, the largest is given. An NQR line leaves out the hyperfine field of that order, which would split it.", "The remaining notes are on the crystal's structure and ground state.", "r²SCAN puts the magnetic metals Cr, Fe and Co too low in energy beside many of their compounds, so one that has been made can seem unstable, most of all where that element is among its competing phases.", "r²SCAN can give a metal moments that are too large, or that the real one lacks, and can choose the wrong order."], "caution": "Some of these results are doubtful; see the notes after them.", "structure": {"cell": {"a": 3.575, "c": 10.522}, "sites": [["Nb", "1a", 0, 0, 0], ["V", "2g", 0, 0, 0.334], ["Co", "1c", 0.5, 0.5, 0], ["Co", "2e", 0, 0.5, 0.5], ["Co", "2h", 0.5, 0.5, 0.3381], ["Co", "4i", 0, 0.5, 0.1763]], "relaxed_in": "r²SCAN", "starting_structure": "a calculated one from the Alexandria database"}, "values": {"sites": {"Nb": {"Vzz_1e21_V_per_m2": -0.05, "asymmetry": 0.0, "Vzz_axis": "along c", "isotope": "93Nb", "quadrupole_coupling_size_MHz": 0.41, "highest_NQR_line_MHz": 0.068}, "V": {"Vzz_1e21_V_per_m2": 0.2, "asymmetry": 0.0, "isotope": "51V", "quadrupole_coupling_size_MHz": 0.253, "highest_NQR_line_MHz": 0.054}, "Co1": {"Vzz_1e21_V_per_m2": -1.52, "asymmetry": 0.0, "isotope": "59Co", "quadrupole_coupling_size_MHz": 15.5, "highest_NQR_line_MHz": 3.32}, "Co2": {"Vzz_1e21_V_per_m2": -2.16, "asymmetry": 0.67, "isotope": "59Co", "quadrupole_coupling_size_MHz": 22.0, "highest_NQR_line_MHz": 4.49}, "Co3": {"Vzz_1e21_V_per_m2": 1.82, "asymmetry": 0.0, "isotope": "59Co", "quadrupole_coupling_size_MHz": 18.5, "highest_NQR_line_MHz": 3.96}, "Co4": {"Vzz_1e21_V_per_m2": -1.67, "asymmetry": 0.18, "isotope": "59Co", "quadrupole_coupling_size_MHz": 17.0, "highest_NQR_line_MHz": 3.62}}}, "ground_state": {"method": "r²SCAN", "program": "dft", "energy_above_hull_meV_per_atom": 48, "magnetic_order": "ferrimagnetic"}, "notes_on_the_results": {"notes": ["At Nb, a coarser mesh of k-points changes the gradient by 67%.", "By Löwdin's projections, Nb's d orbitals hold 4.46 electrons, and dxy + dx²−y² − (dxz + dyz)/2 − dz² is +0.01, with z along the axis of Vzz. These counts move charge from anions to cations, so they compare only between sites with like neighbours, and to about 0.03 electron. A positive imbalance makes Vzz more positive, but uneven p orbitals, which aren't counted, often outweigh it.", "At V, Co1, Co2, Co3 and Co4, a coarser mesh of k-points may change the gradient by up to a quarter, or by 0.04 × 10²¹ V/m² where it is small."]}, "run_times": {"this_property": ["r²SCAN single point with electric field gradients, 2 runs (12 atoms, spin-polarised): 44 s (726 k-points) and 73 s (1,352 k-points) on 16 vCPUs (AMD EPYC).", "r²SCAN single point (12 atoms, 726 k-points, spin-polarised): 51 s on 16 vCPUs (AMD EPYC).", "Together these used 45 vCPU-minutes."]}}